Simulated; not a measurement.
{"formula": "Cs2CrO4", "space_group": "Pnma", "property": "spin–orbit splittings at the band edges", "method": {"name": "r²SCAN with spin–orbit coupling", "program": "dft", "known_error": "In our tests on 11 semiconductors with no atom heavier than tellurium, r²SCAN's split-off energies were typically 5% under the measured ones (in Carrier and Wei, arXiv:cond-mat/0403409), while its gaps are usually too narrow, and its spin splittings have had only one test against measurement (Sakano et al., arXiv:1205.3005)."}, "notes": ["The bands, and so the gap, were made self-consistent with spin–orbit coupling, with no atom moved.", "The crystal has an inversion, which with time reversal keeps every level twofold, so no band's spins are split.", "Coordinates of k are in the reciprocal axes of the conventional cell.", "The remaining notes are on the crystal's structure and ground state.", "In a chromate or an alkali metal's vanadate, the gap in r²SCAN can be too wide, as four were by 15 to 23% in our tests."], "structure": {"cell": {"a": 8.452, "b": 6.295, "c": 11.216}, "sites": [["Cs", "4c", 0.0153, 0.25, 0.1949], ["Cs", "4c", 0.3315, 0.25, 0.9101], ["Cr", "4c", 0.2647, 0.25, 0.5799], ["O", "4c", 0.208, 0.25, 0.4393], ["O", "4c", 0.4583, 0.25, 0.5876], ["O", "8d", 0.1948, 0.0361, 0.6455]], "relaxed_in": "r²SCAN", "starting_structure": "a measured one from the Crystallography Open Database"}, "values": {"r²SCAN_gap_without_the_coupling_eV": 3.49, "r²SCAN_gap_with_the_coupling_eV": 3.49, "valence_top_at": "near k = (0, 0.33, 0)", "conduction_bottom_at": "Γ", "valence_spin_splitting_meV": 0, "valence_spin_splitting_coefficient_α_eV_Å": 0, "conduction_spin_splitting_meV": 0, "conduction_spin_splitting_coefficient_α_eV_Å": 0}, "ground_state": {"method": "r²SCAN", "program": "dft", "energy_above_hull_meV_per_atom": 0, "magnetic_order": "none"}, "notes_on_the_results": {"notes": ["Without the coupling, neither edge is a threefold level that lies clear of the other bands, so no split-off energy is given."]}, "run_times": {"this_property": ["r²SCAN+SOC single point with band energies (28 atoms, 16 k-points, with a search for the band edges over many further k-points): 29 s on 16 vCPUs (AMD EPYC)."]}}